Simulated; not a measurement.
{"formula": "La6As5", "space_group": "C2/m", "property": "Bader charges", "method": {"name": "r²SCAN+rVV10, with Bader's analysis of the density", "program": "our DFT code", "known_error": "In our tests on over 100 crystals, our DFT code's and VASP's mean charges of an element differed by 0.01 e in the median, and by about 0.3 e at most, in perchlorates, where our DFT code's match a calculation with all the electrons."}, "notes": ["A Bader charge is not an oxidation state: in a salt it's usually smaller, and in an alloy it also counts how the atoms share the space.", "Our own script averages the atoms' charges, and gives any maximum of the density on a bond between two like atoms of a non-metal or metalloid to those atoms.", "Electrons between the atoms, as in an electride, count as an atom's unless the density has a maximum there."], "caution": "The crystal's structure or ground state is in some doubt; see the notes after the results.", "values": {"mean_charges_e": {"La": 1.51, "As": -1.77}, "mean_basin_volumes_Å3": {"La": 26.8, "As": 36.1}, "electrons_outside_the_atoms_per_formula_unit": 0.17}, "structure": {"cell": {"a": 7.516, "b": 13.006, "c": 7.519, "beta": 109.48}, "sites": [["La", "4i", 0.2411, 0, 0.7577], ["La", "8j", 0.2427, 0.1722, 0.2452], ["As", "2a", 0, 0, 0], ["As", "4g", 0, 0.3343, 0], ["As", "4h", 0, 0.1666, 0.5]], "relaxed_in": "r²SCAN+rVV10", "starting_structure": "a calculated one from the Alexandria database"}, "ground_state": {"method": "r²SCAN+rVV10", "program": "our DFT code", "energy_above_hull_meV_per_atom": 19, "magnetic_order": "ferromagnetic"}, "notes_on_the_results": {"notes": ["The density has maxima away from the nuclei, whose 0.17 electrons per formula unit belong to no atom.", "The remaining notes are on the crystal's structure and ground state.", "DFT often gives a metal weak moments that the real one lacks, so this one's may not be real."]}, "run_times": {"this_property": ["Our DFT code, r²SCAN+rVV10 single point with Bader charges (11 atoms, 256 k-points, spin-polarised): 86 s on 16 vCPUs (AMD EPYC)."]}}